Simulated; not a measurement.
{"formula": "Hf3GeO8", "space_group": "P-43m", "property": "point defect", "of": {"defect": "interstitial Hf"}, "method": {"name": "HSE06 supercell at one k-point, with the atoms held where r²SCAN left them after a search in PBEsol, and corrected for its size", "program": "VASP 6.6.1, with our DFT code for the band gap and the permittivities, and pydefect 0.10.1 for the correction", "known_error": "This sort of defect wasn't checked systematically, but donors' levels deeper than 0.1 eV were 0.3 eV from measured ones on average, and anion vacancies' 0.5 eV."}, "notes": ["Each charge's spin was chosen at a k-point that splits degenerate levels, and in PBEsol unless another came close there, so a higher one may be the true one. Only its likeliest places were calculated, so a lower one may have been missed. Only the nearest neighbours are listed, so longer bonds may be left out.", "The remaining notes are on the crystal's structure and ground state.", "The gap in r²SCAN is typically 20 to 30% too narrow, by our tests."], "caution": "Some of these results are doubtful; see the notes after them.", "structure": {"cell": {"a": 5.036}, "sites": [["Hf", "3c", 0, 0.5, 0.5], ["Ge", "1a", 0, 0, 0], ["O", "4e", 0.2043, 0.2043, 0.2043], ["O", "4e", 0.6997, 0.6997, 0.6997]], "relaxed_in": "r²SCAN", "starting_structure": "a calculated one from the Alexandria database"}, "values": {"host_band_gap_eV": 6.1, "stable_charges": [4, 3, 2, 0, -2, -3], "transition_levels": [{"charges": "+4/+3", "above_valence_band_eV": 3.09, "below_conduction_band_eV": 3.01}, {"charges": "+3/+2", "above_valence_band_eV": 3.45, "below_conduction_band_eV": 2.65}, {"charges": "+2/0", "above_valence_band_eV": 4.49, "below_conduction_band_eV": 1.61}, {"charges": "0/-2", "above_valence_band_eV": 5.16, "below_conduction_band_eV": 0.94}, {"charges": "-2/-3", "above_valence_band_eV": 5.9, "below_conduction_band_eV": 0.21}]}, "ground_state": {"method": "r²SCAN", "program": "our DFT code", "energy_above_hull_meV_per_atom": 13, "magnetic_order": "none"}, "notes_on_the_results": {"notes": ["Charges from +4 to −4 were calculated, in a supercell of 96 atoms whose images lie 10.1 Å apart. There, at one mean-value k-point, away from Γ, VASP relaxed 20 defect structures with PBEsol, and then, with r²SCAN, the best at each charge that the defect held. A relaxation stops, often at its first step in the second functional, once it is predicted to gain under 4 meV more in the first or 8 meV in the second, and that gain is counted. One that runs out of steps may have up to 50 meV left. The size correction (after Kumagai and Oba) uses a static permittivity of 19.7.", "VASP then ran HSE06 on nine of the defect's structures and on the perfect cell, with the atoms held. Those are the states that were stable in r²SCAN or might become so, with any other spin that lay lowest in PBEsol but that neither of the two could hold, and the hybrid hasn't tested any other charge. The valence-band top is the perfect cell's highest level, moved by r²SCAN's step from its k-point to the true top, and the gap of 6.1 eV is HSE06's by our DFT code. These values leave out spin–orbit coupling, which hardly changes the ground state's gap.", "As the Fermi level rises through the gap, the defect's charge goes from +4 to +3, then +2, then 0, then −2, then −3. (+4/+3) lies 3.09 eV above the valence-band top and 3.01 eV below the conduction-band bottom. (+3/+2) lies 3.45 eV above the valence-band top and 2.65 eV below the conduction-band bottom. (+2/0) lies 4.49 eV above the valence-band top and 1.61 eV below the conduction-band bottom. It takes more than one electron at once (negative U), and there the charge +1 lies 0.53 eV higher. (0/−2) lies 5.16 eV above the valence-band top and 0.94 eV below the conduction-band bottom. It takes more than one electron at once (negative U), and there the charge −1 lies 0.61 eV higher. (−2/−3) lies 5.90 eV above the valence-band top and 0.21 eV below the conduction-band bottom.", "Counting from the valence-band top, the study from r²SCAN's energies, in the same gap, has (+4/+3) at 3.07 eV; (+3/+2) at 3.43 eV; (+2/0) at 4.45 eV; (0/−2) at 5.16 eV; (−2/−3) at 5.78 eV.", "At a charge of +4, it has 8 O at 2.12 to 2.17 Å. At a charge of +3, with one unpaired electron and 49% of the atoms' spin on one Hf, it has 8 O at 2.13 to 2.23 Å. At a charge of +2, it has 8 O at 2.15 to 2.25 Å. At a charge of 0, it has 8 O at 2.17 to 2.44 Å and 1 Ge at 2.55 Å. At a charge of −2, it has 8 O at 2.21 to 2.31 Å and 2 Hf at 2.70 Å.", "Where Hf has a partly filled d or f shell, its levels are less sure, since its structures and spins come from semilocal functionals, and a hybrid too can misplace such a shell. That near the conduction-band bottom, and at so high a charge, (−2/−3) may not lie in the gap at all, given the error of the correction for the cell's size.", "In the study in r²SCAN, the last electron at a charge of −3 is bound hardly more deeply, if at all, than one that traps itself in the perfect crystal, which gains 0.31 eV with its self-interaction avoided. So it may belong or pass to the host, and that charge may not be stable. HSE06 often makes so wide a gap too narrow, by a few tenths of an eV or, in the widest, by over 2 eV, so levels may lie further from one edge or both than is given, and one just inside the true gap may be missed.", "Another form of this crystal is 1 meV per atom lower, so this one may be unstable to a distortion that this supercell can't hold."]}, "run_times": {"this_property": ["Our DFT code, r²SCAN single point (12 atoms, 5×5×5 k-mesh): 7 s on 4 vCPUs (AMD EPYC).", "Our DFT code, HSE06 single point with band energies (12 atoms, 54 k-points, bands at 1 k-point): 20 s on 16 vCPUs (AMD EPYC).", "Our DFT code, r²SCAN single point with band energies (12 atoms, 128 k-points, bands at 4 k-points): 7 s on 4 vCPUs (AMD EPYC).", "Our DFT code, r²SCAN DFPT Γ-point phonons, permittivity and Born charges with their ground state (12 atoms, 5×5×5 k-mesh, further k-points of its own for the field's response): 22 s on 16 vCPUs (AMD EPYC).", "pydefect, finite-size charge corrections, 34 runs: 2 to 4 s each on 4 vCPUs, summing to 88 s.", "Its runs, timed or not, include those on the perfect crystal, and the semilocal search for the defect's structures."]}}